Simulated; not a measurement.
{"formula": "RuSbTe", "space_group": "P2_1/c", "property": "point defect", "of": {"defect": "I on Te's site"}, "method": {"name": "HSE06 supercell at one k-point, with the atoms held where r²SCAN left them after a search in PBEsol, and corrected for its size", "program": "VASP 6.6.1, with our DFT code for the band gap and the permittivities, and pydefect 0.10.1 for the correction", "known_error": "Twenty donors' levels were 0.13 eV from measured ones on average, but the eight deeper than 0.1 eV were 0.3 off and the worst 1.2."}, "notes": ["Charges from +1 to −1 were calculated, in a supercell of 48 atoms whose images lie 9.8 Å apart. There, at one mean-value k-point, away from Γ, VASP relaxed eleven defect structures with PBEsol, and then, with r²SCAN, the best at each charge that the defect held. A relaxation stops, often at its first step in the second functional, once it is predicted to gain under 4 meV more in the first or 8 meV in the second, and that gain is counted. One that runs out of steps may have up to 50 meV left. The size correction (after Kumagai and Oba) uses a static permittivity of 30 to 31 by axis.", "Only the nearest neighbours are listed, so longer bonds may be left out."], "caution": "Some of these results are doubtful; see the notes after them.", "values": {"host_band_gap_eV": 1.07}, "structure": {"cell": {"a": 6.648, "b": 6.565, "c": 6.712, "beta": 113.97}, "sites": [["Ru", "4e", 0.2233, 0.0003, 0.2062], ["Sb", "4e", 0.3591, 0.1396, 0.618], ["Te", "4e", 0.1538, 0.635, 0.3201]], "relaxed_in": "r²SCAN", "starting_structure": "a calculated one from the Materials Project"}, "ground_state": {"method": "r²SCAN", "program": "our DFT code", "energy_above_hull_meV_per_atom": 18, "magnetic_order": "none"}, "notes_on_the_results": {"notes": ["VASP then ran HSE06 on two of the defect's structures and on the perfect cell, with the atoms held. Those are the states that were stable in r²SCAN or might become so, and the hybrid hasn't tested any other charge. The valence-band top is the perfect cell's highest level, moved by r²SCAN's step from its k-point to the true top, and the gap of 1.1 eV is HSE06's by our DFT code. These values leave out spin–orbit coupling, which hardly changes the ground state's gap.", "As the Fermi level rises through the gap, the defect's charge seems to go from +1 to −1. (+1/−1) isn't settled: at a charge of 0, not every starting structure settled in the search for a distortion that traps its electron. Whatever that state's energy, the charges +1 and −1 cross 0.70 eV above the valence-band top and 0.37 eV below the conduction-band bottom, so the donor level is at least that deep. The charge of −1 may not be stable at all, since the state at a charge of 0 may lie lower.", "Counting from the valence-band top, the study from r²SCAN's energies, in the same gap, has (+1/−1) unsettled at 0.81 eV. Not all of that study's levels are settled.", "At a charge of +1, it has 3 Ru at 2.59 to 2.62 Å and 1 Sb at 3.04 Å, where Te had 3 Ru at 2.60 Å and 1 Sb at 2.91 Å. At a charge of −1, it has 3 Ru at 2.68 to 2.71 Å and 1 Sb at 3.04 Å, where Te had 3 Ru at 2.60 Å and 1 Sb at 2.91 Å.", "Not every starting structure settled in the search for a distortion that traps an electron at a charge of +1, so a lower state at a charge of 0 may have been missed.", "The remaining notes are on the crystal's structure and ground state.", "The crystal lies 18 meV per atom above another structure of this formula, one from our own calculations in space group P2_1/c too but with its atoms arranged differently.", "Without spin–orbit coupling, a narrow gap in r²SCAN of a compound of Sb, Te, Hg or Tl can be too wide as well as too narrow."]}, "run_times": {"this_property": ["Our DFT code, r²SCAN single point (12 atoms, 32 k-points): 10 s on 4 vCPUs (AMD EPYC).", "Our DFT code, HSE06 single point with band energies (12 atoms, 64 k-points, bands at 4 k-points): 3.8 min on 16 vCPUs (AMD EPYC).", "Our DFT code, HSE06 single point (12 atoms, 64 k-points): 2.6 min on 16 vCPUs (AMD EPYC).", "Our DFT code, r²SCAN single point with band energies (12 atoms, 72 k-points, bands at 4 k-points): 14 s on 4 vCPUs (AMD EPYC).", "Our DFT code, r²SCAN DFPT Γ-point phonons, permittivity and Born charges with their ground state (12 atoms, 96 k-points, further k-points of its own for the field's response): 2.8 min on 16 vCPUs (AMD EPYC).", "pydefect, finite-size charge corrections, 12 runs: 2 to 3 s each on 4 vCPUs, summing to 27 s.", "Its runs, timed or not, include those on the perfect crystal, and the semilocal search for the defect's structures."]}}